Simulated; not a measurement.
{"formula": "Hf6CoPt2", "space_group": "Amm2", "property": "Bader charges", "method": {"name": "r²SCAN, with Bader's analysis of the density", "program": "our DFT code", "known_error": "In our tests on over 100 crystals, our DFT code's and VASP's mean charges of an element differed by 0.01 e in the median, and by about 0.3 e at most, in perchlorates, where our DFT code's match a calculation with all the electrons."}, "notes": ["Sites are numbered by element in the order of the structure's list, and are given only where an element's atoms differ by 0.05 e or more.", "A Bader charge is not an oxidation state: in a salt it's usually smaller, and in an alloy it also counts how the atoms share the space.", "Our own script averages the atoms' charges, and gives any maximum of the density on a bond between two like atoms of a non-metal or metalloid to those atoms.", "Electrons between the atoms, as in an electride, count as an atom's unless the density has a maximum there.", "The values leave out spin–orbit coupling.", "The remaining notes are on the crystal's structure and ground state.", "r²SCAN puts the magnetic metals Cr, Fe and Co too low in energy beside many of their compounds, so one that has been made can seem unstable, most of all where that element is among its competing phases."], "structure": {"cell": {"a": 3.372, "b": 13.681, "c": 7.443}, "sites": [["Hf", "2a", 0, 0, 0], ["Hf", "2b", 0.5, 0, 0.3557], ["Hf", "4d", 0, 0.192, 0.3516], ["Hf", "4e", 0.5, 0.1291, 0.6954], ["Co", "2a", 0, 0, 0.6222], ["Pt", "4e", 0.5, 0.1611, 0.0581]], "relaxed_in": "r²SCAN", "starting_structure": "a calculated one from the Alexandria database"}, "values": {"mean_charges_e": {"Hf": 1.13, "Co": -2.11, "Pt": -2.35}, "charges_of_unlike_sites_e": {"Hf1": 1.47, "Hf2": 0.81, "Hf3": 1.24, "Hf4": 1.02}, "mean_basin_volumes_Å3": {"Hf": 16.3, "Co": 19.8, "Pt": 27.1}}, "ground_state": {"method": "r²SCAN", "program": "our DFT code", "energy_above_hull_meV_per_atom": 90, "magnetic_order": "none"}, "run_times": {"this_property": ["Our DFT code, r²SCAN single point with Bader charges (9 atoms, 540 k-points): 2.2 min on 4 vCPUs (Intel Xeon)."]}}